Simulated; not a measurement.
{"formula": "Ba3PtAg2", "space_group": "P2/m", "property": "orbital make-up of the electronic states", "method": {"name": "r²SCAN, with Löwdin's projections of the states", "program": "our DFT code", "known_error": "In our tests on 61 crystals, our DFT code and VASP agreed within 0.05 eV on a centre and 1 point on a share nine times in ten, but another choice of orbitals often changes a share by 10 to 60% of itself, and typically moves a centre by 0.1 eV, or by 0.3 for an early metal's d and 0.7 for a metal's p."}, "notes": ["Our DFT code projects the states on free atoms' orbitals, made orthogonal by Löwdin's method, and our own script averages over energy, so counts and shares are approximate.", "A shell's centre is the mean energy of the middle 80% of its filled states, over all its element's atoms, and its marks are the means around their 10% and 90% points. Its count includes its share of the bonds, so a formally empty shell has one too.", "Energies are from the Fermi level, and states are counted down to −12 eV, or −17 for Ba 5p. A shell may have gaps between its marks, so its centre is a mean and needn't be a level. Weight in a distant band can pull a mark far out, and the centre too.", "Densities of states are of both spins, and are converged to about 5%, except beside narrow peaks and in dips. Those at the Fermi level are averaged over about 0.1 eV, so beside a steep edge they take in its tail.", "The rest of the states lies in shells that aren't named, such as most elements' outer s, or in no orbital, as between the atoms. Most metals' empty p shells aren't projected on, so their neighbours' counts and shares take in part of that weight.", "The empty d shell of Ba is projected on for the shares, and not for the counts.", "The d shell of Ba is wide enough to take in part of the neighbours' states, so its weight at the Fermi level can be too high.", "These states are calculated without spin–orbit coupling, which would split Ba 5p and Pt 5d."], "structure": {"cell": {"a": 5.924, "b": 4.353, "c": 8.796, "beta": 107.9}, "sites": [["Ba", "1a", 0, 0, 0], ["Ba", "2n", 0.3733, 0.5, 0.7164], ["Pt", "1d", 0.5, 0, 0], ["Ag", "2m", 0.1575, 0, 0.4038]], "relaxed_in": "r²SCAN", "starting_structure": "a calculated one from the Alexandria database"}, "values": {"filled_shells": {"Ba 5p": {"electrons_per_atom": 6.0, "centre_eV": -14.2, "lower_mark_eV": -14.4, "upper_mark_eV": -14.0}, "Pt 5d": {"electrons_per_atom": 9.5, "centre_eV": -2.98, "lower_mark_eV": -3.3, "upper_mark_eV": -2.5}, "Ag 4d": {"electrons_per_atom": 9.9, "centre_eV": -4.75, "lower_mark_eV": -5.2, "upper_mark_eV": -4.4}}, "states_at_the_fermi_level_per_eV_per_atom": 0.63, "mean_states_per_eV_per_atom_in_ranges_from_the_fermi_level": {"−1.5 to 0 eV": 0.31, "−0.3 to 0 eV": 0.52, "0 to 0.3 eV": 0.73, "0 to 1.5 eV": 0.84}, "shares_at_the_fermi_level_percent": {"Ba 5d": 63, "Pt 5d": 2, "Ag 4d": 1, "the rest": 34}, "states_at_the_fermi_level_per_eV_per_atom_of_its_element": {"Ba 5d": 0.79, "Pt 5d": 0.072, "Ag 4d": 0.023}}, "ground_state": {"method": "r²SCAN", "program": "our DFT code", "energy_above_hull_meV_per_atom": 107, "magnetic_order": "none"}, "notes_on_the_results": {"notes": ["Within 1.5 eV of the Fermi level the density of states, per eV and atom and averaged over about 0.1 eV, is highest (1.17) at +0.90 eV. Within 1.5 eV of the Fermi level it is lowest (0.15) at −1.15 eV."]}, "run_times": {"this_property": ["Our DFT code, r²SCAN single point with density of states, 2 runs (6 atoms, 280 k-points, 1,440-point k-mesh for the density of states): 52 to 65 s each on 16 vCPUs (Intel Xeon).", "Of these, the runs added for the analysis of the shells (methods run: r²SCAN) used 17 vCPU-minutes.", "Of these, the runs added for the analysis of the Fermi level (methods run: r²SCAN) used 14 vCPU-minutes.", "A calculation may also rest on runs that weren't added for it."]}}